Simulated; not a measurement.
{"formula": "BiRhO3", "space_group": "Cmcm", "property": "band gap under pressure", "method": {"name": "r²SCAN, from cells of slightly less and more volume with the shape and atoms relaxed, at 0 K", "program": "dft", "known_error": "In our tests of r²SCAN on nine mostly stiff crystals without moments, the gap's dE/d ln V was on average 1.0 eV from the measured one and its dE/dP 7 meV per GPa, though a soft crystal's error per GPa can be many times that."}, "notes": ["The slopes leave out spin–orbit coupling, which can change them."], "caution": "Some of these results are doubtful; see the notes after them.", "structure": {"cell": {"a": 3.274, "b": 9.931, "c": 7.494}, "sites": [["Bi", "4c", 0, 0.2615, 0.25], ["Rh", "4a", 0, 0, 0], ["O", "4c", 0, 0.9196, 0.25], ["O", "8f", 0, 0.3715, 0.5292]], "relaxed_in": "r²SCAN", "starting_structure": "a guess, made by putting other elements into another crystal's structure, and relaxing or resizing it with learned potentials"}, "values": {"gap_slope_with_pressure_meV_per_GPa": 2.8, "gap_slope_with_log_volume_eV": -0.42, "least_direct_gap_slope_with_log_volume_eV": -1.89, "hydrostatic_bulk_modulus_GPa": 149}, "ground_state": {"method": "r²SCAN", "program": "dft", "energy_above_hull_meV_per_atom": 1, "band_gap_eV": 0.78, "band_gap_with_spin_orbit_eV": 0.78, "magnetic_order": "none"}, "notes_on_the_results": {"notes": ["With 2% less and more volume (steps of 0.02 in ln V), and the shape and atoms relaxed, the pressure changes by +3.22 and −2.75 GPa, which is a bulk modulus of 149 GPa. Each 1% of volume changes a by 0.25%, b by 0.50% and c by 0.26%.", "The r²SCAN gap changes by +9 meV when squeezed and by −8 meV when stretched, so dE/d ln V is −0.42 eV and dE/dP is 2.8 meV per GPa.", "The least direct gap changes by +36 meV when squeezed and by −39 meV when stretched, so its dE/d ln V is −1.89 eV and its dE/dP is 12.7 meV per GPa.", "A slope of under 1 eV in the volume is within the method's error, so even its sign is unsure.", "The remaining notes are on the crystal's structure and ground state.", "In our tests on compounds of Rh, Ir, Pd, Pt or Au with oxygen or a halogen, so narrow a gap in r²SCAN was typically 45 to 65% narrower than HSE06's, which may itself be too wide."]}, "run_times": {"this_property": ["r²SCAN relaxation in a fixed cell, 6 runs (10 atoms, 324 k-points): from 4 s (1 step) to 7 s (2 steps) on 16 vCPUs (AMD EPYC), summing to 35 s.", "r²SCAN single point with band energies, 3 runs (10 atoms): from 13 s (160 k-points, bands at 54 k-points) to 15 s (240 k-points, bands at 67 k-points) on 4 vCPUs (Intel Xeon), summing to 43 s.", "Together these used 12 vCPU-minutes."]}}